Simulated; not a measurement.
{"formula": "Hf3Ni4Ge4", "space_group": "Immm", "property": "relaxed structure and formation energy", "method": {"name": "r²SCAN", "program": "dft", "known_error": "On alloys and other crystals with few anions or none in our tests, it missed measured formation enthalpies by 0.05 eV per atom and volumes by 1.5% on average. Its competing phases and elements may have used one too. Put on one zero, their energies agreed within 0.13 meV per atom in nine of ten, but about one magnetic run in fifty ended in another state."}, "notes": ["A learned potential took the relaxation's first steps, and DFT finished it. No distortion of lower symmetry was looked for, except any that an order of spins or orbitals brings, so the crystal may be unstable against one.", "The values with spin–orbit coupling rest on a further run, with no atom moved. All the others leave it out.", "The hull is built from a list of measured and predicted phases of these elements, in the same method. Most of those were relaxed by a learned potential and then loosely by DFT, which in a few left the potential's cell as it was.", "In our tests the cohesive energies of 22 transition metals missed by 0.4 eV per atom on average, and a compound carries its elements' errors in proportion.", "The states at the Fermi level are averaged over about 0.1 eV.", "A label such as Hf1 counts that element's sites, in the structure's order.", "The formation energy is relative to hcp Hf, ferromagnetic fcc Ni and diamond Ge.", "Our list of phases has no other structure of this formula, so none was compared."], "values": {"formation_energy_eV_per_atom": -0.687, "energy_above_hull_meV_per_atom": 17, "cohesive_energy_eV_per_atom": 5.52, "band_gap_eV": 0.0, "states_at_fermi_level_per_eV_per_atom": 0.3, "unenhanced_sommerfeld_coefficient_mJ_per_K2_per_mol_of_atoms": 0.72, "density_g_per_cm3": 10.91, "volume_Å3_per_atom": 14.68, "magnetic_order": "none", "formation_energy_with_spin_orbit_eV_per_atom": -0.686, "band_gap_with_spin_orbit_eV": 0.0, "states_at_fermi_level_with_spin_orbit_per_eV_per_atom": 0.31, "dimensions_of_bonding": 3, "is_polar": false, "nearest_neighbours_Å": {"Ni–Ge": 2.36, "Hf–Ge": 2.73, "Hf–Ni": 2.81}, "neighbours": {"Hf1": "6 Ge (2 at 2.73 and 4 at 2.75 Å), 8 Ni at 3.26 Å and 4 Hf at 3.63 Å", "Hf2": "6 Ni (2 at 2.81 and 4 at 2.82 Å), 6 Ge (2 at 2.81 and 4 at 2.86 Å) and 3 Hf (1 at 3.29 and 2 at 3.63 Å) [2 more Ge at 3.41 Å]", "Ni": "4 Ge (1 at 2.36, 2 at 2.38 and 1 at 2.40 Å), 3 Ni (1 at 2.59 and 2 at 2.77 Å) and 5 Hf (1 at 2.81, 2 at 2.82 and 2 at 3.26 Å)", "Ge1": "2 Ni at 2.36 Å, 1 Ge at 2.59 Å and 6 Hf (2 at 2.75 and 4 at 2.86 Å)", "Ge2": "6 Ni (4 at 2.38 and 2 at 2.40 Å) and 3 Hf (1 at 2.73 and 2 at 2.81 Å)"}, "lowest_mixture_of_other_formulas": [{"formula": "HfNiGe", "space_group": "F-43m", "share_of_atoms": 0.818, "formation_energy_eV_per_atom": -0.802, "structure_is_by_analogy": true}, {"formula": "NiGe", "space_group": "Pnma", "share_of_atoms": 0.182, "formation_energy_eV_per_atom": -0.263, "structure_is_from": "the Materials Project"}], "energy_above_that_mixture_meV_per_atom": 17}, "structure": {"cell": {"a": 3.89, "b": 6.471, "c": 12.825}, "sites": [["Hf", "2a", 0, 0, 0], ["Hf", "4j", 0.5, 0, 0.3718], ["Ni", "8l", 0, 0.3001, 0.3228], ["Ge", "4h", 0, 0.2001, 0.5], ["Ge", "4i", 0, 0, 0.2132]], "relaxed_in": "r²SCAN", "before_relaxation": {"source": "a calculated one from the Materials Project", "space_group": "Immm", "cell": {"a": 3.881, "b": 6.473, "c": 12.804}, "sites": [["Hf", "2a", 0, 0, 0], ["Hf", "4j", 0.5, 0, 0.3718], ["Ni", "8l", 0, 0.2991, 0.3225], ["Ge", "4h", 0, 0.2004, 0.5], ["Ge", "4i", 0, 0, 0.2131]]}}, "notes_on_the_results": {"notes": ["The relaxed crystal is itself among the listed phases, one from the Materials Project, and the Materials Project or the COD lists a sample in its space group.", "No lower state came from starting with parallel spins."]}, "run_times": {"relaxation_and_ground_state": ["r²SCAN single point, 4 runs (11 atoms): from 12 s (192 k-points, light settings) to 19 s (192 k-points, spin-polarised, light settings) on 4 vCPUs (AMD EPYC), summing to 66 s.", "r²SCAN single point (11 atoms, 648 k-points): 10 s on 16 vCPUs (AMD EPYC).", "r²SCAN relaxation (11 atoms, 240 k-points, 5 steps): 11 s on 16 vCPUs (AMD EPYC).", "r²SCAN single point with band energies, 2 runs (11 atoms, 288 k-points): 15 s (bands at 210 k-points) and 32 s (bands at 769 k-points) on 16 vCPUs (AMD EPYC).", "r²SCAN single point with band energies, 2 runs (11 atoms, 288 k-points): 15 s (bands at 20 k-points) and 18 s (bands at 26 k-points) on 4 vCPUs (AMD EPYC).", "r²SCAN single point with density of states (11 atoms, 135 k-points, 1,080-point k-mesh for the density of states): 13 s on 16 vCPUs (AMD EPYC).", "r²SCAN+SOC single point with density of states (11 atoms, 135 k-points, 1,080-point k-mesh for the density of states): 45 s on 16 vCPUs (AMD EPYC).", "Together these used 40 vCPU-minutes."]}}